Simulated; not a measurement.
{"formula": "SbI3Cl8", "space_group": "P-1", "property": "band gap", "method": {"name": "HSE06, without phonons or spin–orbit coupling, but for the values that name the coupling", "program": "dft", "known_error": "In our tests on 31 oxides and halides of Zn, Cd, Ga, In, Ge, Sn or Sb, HSE06's gap was nearly always narrower than the measured one, by 0.55 eV on average."}, "notes": ["HSE06's band edges were sought on its k-mesh, at points where the ground state's bands lie at or near their edges, and where its own levels pointed to a narrower gap. So a place that symmetry doesn't fix is usually taken from those bands, and is only rough.", "The change that spin–orbit coupling makes to the gap is from HSE06 made self-consistent with it.", "Coordinates of k are in the reciprocal axes of the conventional cell."], "values": {"band_gap_eV": 2.17, "gap_type": "indirect", "valence_top_at": "zone-boundary point k = (0.5, 0, 0)", "conduction_bottom_at": "near k = (0.1, 0.04, 0.14)", "least_direct_gap_eV": 2.21, "least_direct_gap_at": "near k = (0.17, −0.08, 0.12)", "band_gap_with_spin_orbit_eV": 2.13, "gap_type_with_spin_orbit": "indirect, but nearly direct", "least_direct_gap_with_spin_orbit_eV": 2.15}, "structure": {"cell": {"a": 7.024, "b": 7.021, "c": 7.689, "alpha": 88.47, "beta": 82.91, "gamma": 82.08}, "sites": [["Sb", "1a", 0, 0, 0], ["I", "1g", 0, 0.5, 0.5], ["I", "2i", 0.3428, 0.2669, 0.3263], ["Cl", "2i", 0.114, 0.9662, 0.6997], ["Cl", "2i", 0.1711, 0.2819, 0.0099], ["Cl", "2i", 0.2789, 0.7927, 0.0698], ["Cl", "2i", 0.5011, 0.2548, 0.5814]], "relaxed_in": "r²SCAN+rVV10", "starting_structure": "a measured one from the Crystallography Open Database"}, "ground_state": {"method": "r²SCAN+rVV10", "program": "dft", "energy_above_hull_meV_per_atom": 0, "band_gap_eV": 1.38, "band_gap_with_spin_orbit_eV": 1.35, "magnetic_order": "none"}, "run_times": {"this_property": ["HSE06 single point with band energies (12 atoms, 48 k-points, bands at 6 k-points): 24 s on 32 vCPUs (AMD EPYC).", "HSE06 single point with band energies (12 atoms, 12 k-points, bands at 4 k-points): 15 s on 16 vCPUs (AMD EPYC).", "HSE06+SOC single point with band energies (12 atoms, 12 k-points, bands at 4 k-points): 85 s on 16 vCPUs (AMD EPYC).", "Together these used 39 vCPU-minutes."]}}